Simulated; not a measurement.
{"formula": "Sc3CBi", "space_group": "Pm-3m", "property": "optical response and colour of a metal", "method": {"name": "r²SCAN", "program": "dft", "known_error": "In our tests on 21 metals, its reflectance near 633 nm missed the measured one by 4 percentage points in the median, but by 19 to 28 in copper, TiN and AuAl₂, and in an earlier test by 38 in VN."}, "notes": ["The spectrum is that of independent particles, without local fields or spin–orbit coupling. The free electrons' damping isn't calculated, but taken as 0.1 eV. The transitions between bands are smeared by 0.1 eV, and their lifetimes, which would smooth peaks and dips, are left out.", "A reflectance is a flat surface's at normal incidence, and the colour is that of its mirror reflection in daylight. They and ε are means over polarisations. The film is free-standing and has that mean ε, and the sunlight is AM1.5G. The sphere is far smaller than the wavelength, and a value for a range is a mean over photon energy. The dip is the lowest clear local minimum from 390 to 750 nm, and its place is only rough.", "The lowest plasmon is taken as the first energy at which ε₁ rises through zero with an ε₂ under 2, or under 5 if that zero is sharp. The strongest peak of energy loss can lie far higher. Over 8 eV ε₁ often grazes zero, so the plasmon can be many eV wide, and another zero could have counted. Its energy hasn't been tested against measurement."], "values": {"unscreened_plasma_energy_of_free_electrons_eV": 4.18, "lowest_plasmon_eV": 14.16, "interband_onset_eV": null, "reflectance_percent": {"450 nm": 31, "550 nm": 36, "633 nm": 38, "650 nm": 39}, "permittivity_at_633_nm": {"ε1": 2.1, "ε2": 9.4}, "dip_in_reflectance": {"wavelength_nm": 490, "reflectance_percent": 29}, "interband_ε2": {"0.5 eV": 3.8, "0.75 eV": 16, "1 eV": 27, "1.25 eV": 22, "1.5 eV": 14, "2 eV": 9.3, "3 eV": 8.8, "5 eV": 9.0}, "colour_CIELAB": {"L*": 66, "a*": 3, "b*": 5, "C*": 6}, "sunlight_absorbed_by_an_opaque_piece_percent": 53, "daylight_through_a_10_nm_film_percent": 45, "absorption_of_a_small_sphere_in_water_um2_per_um3": {"400 to 700 nm": 16, "700 to 1350 nm": 8.5}, "mean_interband_ε2_from_800_to_2500_nm": 19}, "structure": {"cell": {"a": 4.56}, "sites": [["Sc", "3c", 0, 0.5, 0.5], ["C", "1b", 0.5, 0.5, 0.5], ["Bi", "1a", 0, 0, 0]], "relaxed_in": "r²SCAN", "starting_structure": "a calculated one, made by putting other elements into a structure from the Materials Project or the Crystallography Open Database and relaxing it with the learned potential PET-OMat"}, "ground_state": {"method": "r²SCAN", "program": "dft", "energy_above_hull_meV_per_atom": 0, "magnetic_order": "none"}, "notes_on_the_results": {"notes": ["The mean ε₁ first rises through zero at 0.72 eV, but with an ε₂ of 18 that is too damped to count as a plasmon. The lowest zero that is sharp, or has little loss, is the plasmon at 14.16 eV.", "Up to 8 eV, the mean ε₂ of the transitions between bands has local peaks of 27 at 1.0 eV, 20 at 3.8 eV and 5.8 at 6.9 eV. It is already over 1 at 0.3 eV, the lowest energy that is looked at, so no onset is given. A clear window, in which it stays under 1 just above the plasmon, is looked for only where the plasmon lies under 5 eV.", "Between 0.5 and 5 eV, a small sphere of it in water absorbs with its most prominent peak at 2.33 eV, where its cross-section for each volume is 20 μm² per μm³ and ε is 2.6 + 8.1i. By 5 eV that cross-section has risen further, to 59. The sphere's plasmon needs ε₁ near −3.5 and a small ε₂."]}, "run_times": {"this_property": ["r²SCAN single point with independent-particle optics (5 atoms, 686 k-points, 74 bands, k·p interpolation between the k-points): 25 s on 4 vCPUs (AMD EPYC)."]}}